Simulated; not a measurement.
{"formula": "Ca2FeN2", "space_group": "C2/m", "property": "band gap and magnetic moments under pressure", "method": {"name": "r²SCAN, from cells of slightly less and more volume with the shape and atoms relaxed, at 0 K", "program": "dft", "known_error": "In our tests of r²SCAN on nine mostly stiff crystals without moments, the gap's dE/d ln V was on average 1.0 eV from the measured one and its dE/dP 7 meV per GPa, though a soft crystal's error per GPa can be many times that, and those tests say nothing of a magnet's slopes."}, "notes": ["The remaining notes are on the crystal's structure and ground state.", "r²SCAN can choose the wrong magnetic order, or give one to a crystal that really has none."], "caution": "The crystal's structure or ground state is in some doubt; see the notes after the results.", "structure": {"cell": {"a": 10.835, "b": 4.957, "c": 6.778, "beta": 121}, "sites": [["Ca", "4i", 0.0393, 0, 0.2653], ["Ca", "4i", 0.3222, 0, 0.907], ["Fe", "4i", 0.3706, 0, 0.376], ["N", "4i", 0.1876, 0, 0.1117], ["N", "4i", 0.4797, 0, 0.698]], "relaxed_in": "r²SCAN", "starting_structure": "a calculated one from the Materials Project"}, "values": {"gap_slope_with_pressure_meV_per_GPa": -21.7, "gap_slope_with_log_volume_eV": 1.67, "least_direct_gap_slope_with_log_volume_eV": 1.0, "log_moment_slope_with_log_volume": 0.4, "hydrostatic_bulk_modulus_GPa": 77.3}, "ground_state": {"method": "r²SCAN", "program": "dft", "energy_above_hull_meV_per_atom": 0, "band_gap_eV": 0.64, "magnetic_order": "antiferromagnetic"}, "notes_on_the_results": {"notes": ["With 2% less and more volume (steps of 0.02 in ln V), and the shape and atoms relaxed, in the same magnetic order, the pressure changes by +1.63 and −1.46 GPa, which is a bulk modulus of 77.3 GPa. Each 1% of volume changes a by 0.43%, b by 0.20% and c by 0.52%, and the angles too.", "The r²SCAN gap changes by −32 meV when squeezed and by +35 meV when stretched, so dE/d ln V is 1.67 eV and dE/dP is −21.7 meV per GPa.", "The least direct gap changes by −18 meV when squeezed and by +22 meV when stretched, so its dE/d ln V is 1.00 eV and its dE/dP is −12.9 meV per GPa.", "The integral of the spin density's size, which is 0.69 μB per atom, changes by −0.82% when squeezed and by +0.79% when stretched, so d ln m/d ln V is 0.40.", "The remaining notes are on the crystal's structure and ground state.", "Without a U, the gap in r²SCAN of a compound with moments on an open d shell can be several times too narrow."]}, "run_times": {"this_property": ["r²SCAN relaxation in a fixed cell, 9 runs (20 atoms, 128 k-points, spin-polarised): from 20 s (2 steps) to 42 s (4 steps) on 16 vCPUs (AMD EPYC), summing to 4.5 min.", "r²SCAN single point with band energies, 3 runs (20 atoms, 128 k-points, bands at 50 k-points, spin-polarised): 19 to 23 s each on 16 vCPUs (AMD EPYC), summing to 63 s.", "Together these used 89 vCPU-minutes."]}}